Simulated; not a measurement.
{"formula": "CaLa2As3", "space_group": "P-3m1", "property": "plasma frequency and Fermi velocity", "method": {"name": "r²SCAN+rVV10", "program": "The DFT code and BoltzTraP2 26.3.1", "known_error": "In our tests on 28 metals, its plasma frequencies missed the measured ones by 13% in the median and were mostly too high, most of all in the magnets Fe and FeSn, at 1.7 and 2.6 times the measured."}, "notes": ["BoltzTraP2 interpolated the bands from 303 irreducible k-points. The sums over the Fermi surface are at 300 K, without spin–orbit coupling. The plasma frequency is Drude's, unscreened. All electrons are taken to have one mean free path λ, which isn't calculated. Correlations that make electrons heavier are left out."], "structure": {"cell": {"a": 4.351, "c": 10.478}, "sites": [["Ca", "1a", 0, 0, 0], ["La", "2d", "1/3", "2/3", 0.3255], ["As", "1b", 0, 0, 0.5], ["As", "2d", "1/3", "2/3", 0.8345]], "relaxed_in": "r²SCAN+rVV10", "starting_structure": "a calculated one from the Alexandria database"}, "values": {"plasma_frequency_eV": 2.59, "rms_fermi_velocity_1e5_m_per_s": 2.72, "resistivity_times_mean_free_path_1e-16_ohm_m2": 22.5, "lowest_plasma_frequency_eV": 2.32, "highest_plasma_frequency_eV": 2.71, "resistivity_times_mean_free_path_along_best_axis_1e-16_ohm_m2": 21.5, "resistivity_times_mean_free_path_along_worst_axis_1e-16_ohm_m2": 24.9}, "ground_state": {"method": "r²SCAN+rVV10", "program": "dft", "energy_above_hull_meV_per_atom": 114, "magnetic_order": "none"}, "notes_on_the_results": {"notes": ["The plasma frequency is 2.71 eV in the ab plane and 2.32 along c, with a root mean square of 2.59. On their own k-mesh, these sums have 0.99 states per eV and atom at the Fermi level.", "The resistivity times λ is 21.5 × 10⁻¹⁶ Ω m² in the ab plane and 24.9 along c, with a harmonic mean of 22.5."]}, "run_times": {"this_property": ["r²SCAN+rVV10 single point with band energies (6 atoms, 243 k-points, bands at 60 k-points): 15 s on 4 vCPUs (Intel Xeon).", "r²SCAN+rVV10 single point with band energies, 4 runs (6 atoms, 243 k-points): from 7 s (bands at 320 k-points) to 13 s (bands at 303 k-points) on 16 vCPUs, summing to 39 s.", "BoltzTraP2, band interpolation and Boltzmann transport, 3 runs (6 atoms, 5 bands): from 3 s (60 irreducible k-points) to 3 s (303 irreducible k-points) on 4 vCPUs (AMD EPYC), summing to 9 s.", "Together these used 12 vCPU-minutes."]}}